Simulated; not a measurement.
{"formula": "Hf2AuGa3", "space_group": "Cm", "property": "relaxed structure and formation energy", "method": {"name": "r²SCAN", "program": "our DFT code", "known_error": "On alloys and other crystals with few anions or none in our tests, it missed measured formation enthalpies by 0.05 eV per atom and volumes by 1.5% on average. Its competing phases and elements may have used any of our builds. Put on one zero, their energies agreed within 0.13 meV per atom in nine of ten, but about one magnetic run in fifty ended in another state."}, "notes": ["A learned potential took the relaxation's first steps, and DFT finished it. No distortion of lower symmetry was looked for, except any that an order of spins or orbitals brings, so the crystal may be unstable against one.", "In our tests the cohesive energies of 22 transition metals missed by 0.4 eV per atom on average, and a compound carries its elements' errors in proportion.", "The states at the Fermi level are averaged over about 0.1 eV.", "A label such as Hf1 counts that element's sites, in the structure's order.", "The formation energy is relative to hcp Hf, fcc Au and α-Ga."], "values": {"formation_energy_eV_per_atom": -0.513, "energy_above_hull_meV_per_atom": 30, "cohesive_energy_eV_per_atom": 4.62, "band_gap_eV": 0.0, "states_at_fermi_level_per_eV_per_atom": 0.4, "unenhanced_sommerfeld_coefficient_mJ_per_K2_per_mol_of_atoms": 0.94, "density_g_per_cm3": 12.09, "volume_Å3_per_atom": 17.47, "magnetic_order": "none", "formation_energy_with_spin_orbit_eV_per_atom": -0.528, "band_gap_with_spin_orbit_eV": 0.0, "states_at_fermi_level_with_spin_orbit_per_eV_per_atom": 0.4, "dimensions_of_bonding": 3, "is_polar": true, "nearest_neighbours_Å": {"Au–Ga": 2.5, "Ga–Ga": 2.5, "Hf–Ga": 2.87}, "neighbours": {"Hf1": "9 Ga (8 at 2.89 to 3.00 and 1 at 3.42 Å), 3 Au (2 at 3.04 and 1 at 3.28 Å) and 4 Hf (1 at 3.37, 1 at 3.46 and 2 at 3.59 Å)", "Hf2": "9 Ga (7 at 2.87 to 3.00 and 2 at 3.43 to 3.45 Å), 3 Au (2 at 2.97 and 1 at 2.99 Å) and 4 Hf (1 at 3.37, 1 at 3.46 and 2 at 3.59 Å)", "Au": "4 Ga (2 at 2.50, 1 at 2.54 and 1 at 2.62 Å) and 6 Hf at 2.97 to 3.28 Å", "Ga1": "3 Ga (1 at 2.50 and 2 at 2.51 Å), 1 Au at 2.62 Å and 6 Hf (5 at 2.87 to 3.00 and 1 at 3.42 Å)", "Ga2": "3 Ga (2 at 2.51 and 1 at 2.72 Å), 1 Au at 2.54 Å and 6 Hf (5 at 2.90 to 3.00 and 1 at 3.43 Å)", "Ga3": "2 Ga at 2.50 and 2.72 Å, 2 Au at 2.50 Å and 6 Hf (5 at 2.92 to 2.96 and 1 at 3.45 Å)"}, "lowest_mixture_of_other_formulas": [{"formula": "HfGa2", "space_group": "I4_1/amd", "share_of_atoms": 0.5, "formation_energy_eV_per_atom": -0.501, "structure_is_from": "the Materials Project"}, {"formula": "HfAuGa", "space_group": "P6_3mc", "share_of_atoms": 0.5, "formation_energy_eV_per_atom": -0.586, "structure_is_from": "our own calculations"}], "energy_above_that_mixture_meV_per_atom": 30}, "structure": {"cell": {"a": 10.115, "b": 4.107, "c": 6.583, "beta": 129.95}, "sites": [["Hf", "2a", 0, 0, 0], ["Hf", "2a", 0.1195, 0, 0.625], ["Au", "2a", 0.3957, 0, 0.214], ["Ga", "2a", 0.3993, 0, 0.6159], ["Ga", "2a", 0.7126, 0, 0.4268], ["Ga", "2a", 0.7124, 0, 0.013]], "relaxed_in": "r²SCAN", "before_relaxation": {"source": "a guess, made by putting other elements into another crystal's structure, and relaxing or resizing it with learned potentials", "space_group": "Cm", "cell": {"a": 10.216, "b": 4.081, "c": 6.646, "beta": 130.4}, "sites": [["Hf", "2a", 0, 0, 0], ["Hf", "2a", 0.1356, 0, 0.6412], ["Au", "2a", 0.4062, 0, 0.2232], ["Ga", "2a", 0.408, 0, 0.6162], ["Ga", "2a", 0.7174, 0, 0.4302], ["Ga", "2a", 0.72, 0, 0.0264]]}}, "notes_on_the_results": {"notes": ["The values with spin–orbit coupling rest on a further run, with no atom moved. All the others leave it out. In our tests on six compounds, our DFT code and VASP differed by 0.01 eV per atom on average in the coupling's effect on the formation energy. The coupling's change in the states at the Fermi level is only rough, above all near a band's edge, since its tetrahedra aren't corrected for the bands' curvature.", "The hull is built from a list of measured and predicted phases of these elements, in the same method. Most of those were relaxed by a learned potential and then loosely by DFT, which in a few left the potential's cell as it was. Where a further search of such a phase's structure and magnetic order ended lower and lowers the hull, that result counts.", "Learned potentials relaxed some other structures of this formula and put them higher, and DFT didn't calculate them. The nearest is in space group R-3m, and is estimated to lie about 65 meV per atom higher.", "The relaxed crystal is itself among the listed phases, one built by analogy with a form of Hf₂CuGa₃.", "No lower state came from starting with parallel or opposed spins."]}, "run_times": {"relaxation_and_ground_state": ["The learned potential PET-MAD, first guess at the structure, which DFT may not use (6 atoms): 12 s on 4 vCPUs (AMD EPYC).", "Our DFT code, r²SCAN single point, 7 runs (6 atoms): from 17 s (360 k-points, light settings) to 43 s (864 k-points) on 4 vCPUs (AMD EPYC), summing to 3.0 min.", "Our DFT code, r²SCAN single point, 4 runs (12 atoms, 180 k-points, spin-polarised, light settings): 20 to 43 s each on 16 vCPUs, summing to 1.7 min.", "Our DFT code, r²SCAN relaxation (6 atoms, 360 k-points, 8 steps): 25 s on 16 vCPUs (AMD EPYC).", "Our DFT code, r²SCAN single point with band energies (6 atoms, 450 k-points, bands at 577 k-points): 21 s on 16 vCPUs (AMD EPYC).", "Our DFT code, r²SCAN single point with density of states (6 atoms, 192 k-points, 1,536-point k-mesh for the density of states): 10 s on 16 vCPUs (AMD EPYC).", "Our DFT code, r²SCAN+SOC single point with density of states (6 atoms, 192 k-points, 1,536-point k-mesh for the density of states): 38 s on 16 vCPUs (AMD EPYC).", "Together these used 66 vCPU-minutes."]}}